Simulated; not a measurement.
{"material": "amorphous SiO₂/largely crystalline HfO₂ with an oxide layer of 50% Hg and 50% Ta", "family": "dipole layers between amorphous silica and largely crystalline hafnia", "design": {"dopant": "Hg", "codopant": "Ta", "share": 50}, "added_cations_1e14_per_cm2": {"Hg": 3.63, "Ta": 3.63}, "method": "Learned potentials made this structure. NEP89 quenched the two films, and PET-MAD relaxed them, and then, with every mass set to 25 u, melted the middle of the stack at 5000 K, held it at 3200 K for 4.5 ps, cooled it to 1400 K in 9 ps and then to 100 K, and relaxed it. r²SCAN at 500 eV (PAW, Γ point, dipole correction) then relaxed it for up to 12 steps, towards 0.12 eV/Å. Atoms tagged 0 stayed where the potentials put them, and those tagged 2 moved as one body. The undoped stacks' and crystalline oxides' values were calculated beforehand in the DFT code, with the same PAW files. A threshold shift is the vacuum step of a blank, which is the same stack with a layer of HfO₂, less this stack's.", "check_against_measurements": "This method missed its check: for six elements, differences between mean shifts were 0.32 V off, where 0.25 was allowed and predicting no change gives 0.44. That supports a large change's direction, and not its size. The other quantities are unchecked. No measured shift was compared for Hg.", "limits": "There is no silicon channel, gate metal or fixed charge, and the layer was put at the interface by hand. The potentials have no explicit long-range electrostatics. PET-MAD's energies favour large dipoles more than r²SCAN's do, so it probably exaggerates differences between layers. The slab's free faces can set its gap. The melt's height is fixed by an assumed volume for each oxide, which the added thickness mostly repeats.", "note": "This is one small glass. Its step scatters from glass to glass by 0.6 to 1.2 V, depending on the layer, so only the mean of many is a prediction. A state's shares are as the DFT code divides it among the atoms, and another division would give other shares.", "zero_of_the_shifts": "The blank only adds HfO₂ to HfO₂, which should shift nothing, yet its vacuum step lies 0.26 ± 0.05 V from that of the stack with no layer, for an unknown cause. So the zero of these shifts is unsure by about that much, and those from the blank were mostly more negative than the measured ones.", "r2SCAN": {"vacuum_step_hafnia_less_silica_eV": -1.208, "slab_gap_eV": 1.111, "highest_filled_state_shares": {"O": 0.92, "Si": 0.0, "Hf": 0.02, "Ta": 0.02, "Hg": 0.04}, "lowest_empty_state_shares": {"O": 0.4, "Si": 0.01, "Hf": 0.02, "Ta": 0.01, "Hg": 0.57}, "threshold_shift_V": 0.291, "largest_force_left_eV_per_angstrom": 0.516, "dopants": {"Hg": {"effective_coordination_number": 2.4, "oxygen_bond_angstrom": 2.111, "share_of_its_oxygens_on_Si": 0.1, "share_of_its_oxygens_on_Hf": 0.8}, "Ta": {"effective_coordination_number": 5.43, "oxygen_bond_angstrom": 1.971, "share_of_its_oxygens_on_Si": 0.18, "share_of_its_oxygens_on_Hf": 0.68}}, "Si_O_Si_bridges": 44, "oxygens_on_one_Si": 8, "O_O_bonds": 0}, "structure_from_the_learned_potentials": {"cell_angstrom": [10.5, 10.5, 30.0], "elements": "O O O O O O O O O O Si O O Si O Si O Si Si Si O O Si O Si Si O O O O O O O O O Si Si Si Si O O O O Si Si Si Si O O O O O O Si O Si Si Si O Si Si O O O Si O O O O O O O O O Hf O O Hf O O O O Hf Hf O Hf Hf O O O O O O O Hf Hf Hf O O O Hf O O O O Hf O O O O O Hf Hf O O O O Hf O O O Hf Hf O O Hf Hf O O O Hf O Hf O O Hf Hf O Hf O Hf O O O Ta Ta O Hg O O O O O O Hg O Hg O Ta O O Hg O O O Ta", "tags": "1111110101100110011011001100011111101000000011001010110101000101010000002122121222221111211211111221122111122212122222112121221122222111112122111111111111111111111111", "positions_angstrom": [[1.616, 6.063, 11.733], [2.671, 9.883, 12.894], [6.583, 2.914, 13.902], [0.998, 0.586, 10.422], [10.116, 7.892, 12.212], [0.515, 3.009, 11.678], [4.453, 9.65, 7.004], [5.108, 5.316, 15.014], [8.537, 1.467, 6.555], [8.313, 7.345, 10.368], [3.205, 5.928, 12.054], [7.376, 3.233, 5.242], [0.946, 4.693, 7.244], [2.64, 1.018, 12.911], [5.935, 0.034, 10.799], [6.876, 3.673, 9.165], [5.668, 2.308, 6.767], [6.071, 9.21, 11.726], [1.443, 2.158, 10.627], [7.638, 4.477, 6.283], [7.517, 4.733, 10.192], [6.96, 2.127, 9.652], [7.037, 1.801, 6.027], [3.736, 7.984, 9.063], [0.326, 2.767, 13.33], [10.291, 10.272, 9.767], [4.227, 7.091, 6.656], [0.634, 2.072, 6.835], [2.06, 8.692, 7.137], [9.21, 2.74, 13.562], [1.099, 2.384, 18.948], [4.03, 5.898, 10.63], [7.536, 8.864, 12.349], [9.641, 5.454, 11.504], [3.6, 4.601, 12.846], [10.15, 5.696, 7.268], [8.816, 8.454, 11.45], [1.544, 3.213, 7.573], [5.978, 0.838, 9.414], [6.539, 0.26, 5.65], [0.088, 8.867, 8.969], [5.784, 6.479, 8.632], [7.687, 3.846, 7.781], [4.573, 2.698, 7.893], [3.735, 8.788, 13.448], [4.81, 7.037, 9.82], [0.469, 8.68, 7.387], [9.09, 5.178, 6.142], [5.651, 7.941, 10.832], [5.279, 3.87, 8.808], [5.18, 9.39, 13.022], [10.352, 9.984, 6.612], [2.806, 1.817, 11.448], [8.02, 3.167, 14.585], [9.738, 0.863, 8.742], [0.177, 6.356, 12.409], [5.798, 6.813, 7.025], [8.761, 5.794, 10.197], [4.536, 1.378, 8.849], [9.944, 0.983, 7.142], [3.575, 8.362, 7.474], [8.013, 4.698, 15.224], [6.461, 5.6, 6.196], [1.154, 1.374, 13.506], [6.073, 9.755, 6.867], [3.858, 1.612, 13.748], [9.519, 5.755, 8.761], [6.605, 8.215, 6.715], [3.15, 3.108, 7.232], [6.627, 10.364, 8.282], [1.504, 2.949, 9.161], [10.481, 7.232, 6.87], [4.639, 1.368, 22.941], [4.914, 7.516, 20.015], [1.137, 8.089, 24.33], [1.134, 9.343, 22.747], [2.761, 8.022, 20.915], [6.386, 5.504, 23.23], [2.238, 9.661, 16.944], [1.139, 6.617, 22.942], [6.385, 4.13, 24.7], [8.133, 9.345, 22.747], [9.886, 5.506, 23.23], [4.638, 2.837, 24.332], [6.227, 3.365, 17.516], [1.306, 3.757, 20.577], [4.537, 4.826, 16.845], [5.866, 9.882, 16.66], [8.136, 6.62, 22.94], [6.446, 5.322, 21.029], [9.933, 2.707, 20.882], [1.14, 4.091, 22.75], [3.093, 2.758, 20.569], [2.762, 10.497, 21.135], [8.217, 3.854, 20.578], [9.851, 1.362, 19.345], [4.654, 3.399, 14.097], [2.888, 1.69, 24.758], [2.886, 4.13, 24.708], [9.865, 0.064, 21.12], [4.431, 9.343, 20.651], [9.882, 1.691, 24.757], [2.888, 6.941, 24.758], [6.598, 5.713, 17.309], [9.519, 7.735, 17.895], [6.348, 6.336, 19.235], [4.55, 4.984, 19.056], [6.386, 9.381, 24.706], [8.137, 1.373, 22.932], [4.637, 6.619, 22.939], [9.896, 9.8, 16.071], [9.884, 0.255, 23.231], [4.762, 3.774, 20.703], [6.385, 6.938, 24.757], [9.886, 6.941, 24.756], [4.642, 9.344, 22.745], [4.634, 4.092, 22.749], [2.886, 0.255, 23.23], [8.269, 5.299, 19.059], [8.655, 2.89, 18.655], [1.136, 1.368, 22.947], [3.003, 6.57, 19.501], [4.638, 8.089, 24.33], [4.183, 3.099, 15.983], [2.887, 9.382, 24.699], [8.136, 2.839, 24.326], [4.094, 8.953, 16.9], [1.341, 7.755, 18.964], [8.136, 4.097, 22.744], [6.391, 1.688, 24.755], [8.136, 8.089, 24.331], [9.885, 4.132, 24.701], [6.389, 0.252, 23.229], [9.973, 4.922, 16.955], [6.474, 2.789, 20.61], [10.071, 6.506, 19.339], [1.099, 9.189, 20.573], [7.472, 7.908, 19.702], [1.136, 2.84, 24.334], [1.268, 5.277, 19.267], [2.887, 5.502, 23.235], [9.881, 9.382, 24.702], [6.387, 10.095, 21.099], [2.974, 5.258, 21.146], [0.823, 5.352, 15.69], [8.156, 9.392, 20.559], [3.808, 8.544, 15.013], [6.101, 1.332, 17.108], [4.055, 7.081, 17.65], [0.175, 6.126, 13.982], [9.847, 5.273, 21.103], [0.501, 10.178, 18.848], [3.562, 7.337, 12.768], [9.168, 9.894, 10.822], [8.154, 8.755, 15.548], [9.852, 8.066, 20.694], [6.504, 6.91, 14.984], [8.243, 0.054, 19.143], [8.028, 4.189, 17.168], [4.166, 10.11, 18.798], [0.973, 7.253, 16.14], [2.714, 1.111, 18.662], [0.915, 3.778, 14.462], [8.256, 2.494, 16.076], [2.472, 5.053, 16.493], [0.504, 8.791, 17.151]]}, "structure_after_r2SCAN": {"cell_angstrom": [10.5, 10.5, 30.0], "elements": "O O O O O O O O O O Si O O Si O Si O Si Si Si O O Si O Si Si O O O O O O O O O Si Si Si Si O O O O Si Si Si Si O O O O O O Si O Si Si Si O Si Si O O O Si O O O O O O O O O Hf O O Hf O O O O Hf Hf O Hf Hf O O O O O O O Hf Hf Hf O O O Hf O O O O Hf O O O O O Hf Hf O O O O Hf O O O Hf Hf O O Hf Hf O O O Hf O Hf O O Hf Hf O Hf O Hf O O O Ta Ta O Hg O O O O O O Hg O Hg O Ta O O Hg O O O Ta", "tags": "1111110101100110011011001100011111101000000011001010110101000101010000002122121222221111211211111221122111122212122222112121221122222111112122111111111111111111111111", "positions_angstrom": [[1.574, 6.083, 11.465], [2.636, 9.897, 12.847], [6.426, 3.011, 13.791], [0.972, 0.568, 10.448], [10.142, 7.932, 12.076], [0.438, 2.998, 11.626], [4.453, 9.65, 7.004], [4.989, 5.437, 14.82], [8.537, 1.467, 6.555], [8.266, 7.368, 10.32], [3.124, 5.94, 11.929], [7.376, 3.233, 5.242], [0.946, 4.693, 7.244], [2.558, 1.025, 12.891], [5.943, 0.017, 10.806], [6.876, 3.673, 9.165], [5.668, 2.308, 6.767], [6.067, 9.184, 11.707], [1.405, 2.15, 10.601], [7.638, 4.477, 6.283], [7.478, 4.753, 10.196], [6.958, 2.128, 9.669], [7.037, 1.801, 6.027], [3.736, 7.984, 9.063], [0.18, 2.722, 13.243], [10.27, 10.266, 9.76], [4.227, 7.091, 6.656], [0.634, 2.072, 6.835], [2.06, 8.692, 7.137], [9.048, 2.636, 13.408], [0.939, 2.565, 18.757], [4.057, 5.863, 10.597], [7.524, 8.786, 12.376], [9.572, 5.477, 11.481], [3.4, 4.616, 12.786], [10.15, 5.696, 7.268], [8.79, 8.465, 11.396], [1.544, 3.213, 7.573], [5.978, 0.838, 9.414], [6.539, 0.26, 5.65], [0.088, 8.867, 8.969], [5.784, 6.479, 8.632], [7.687, 3.846, 7.781], [4.573, 2.698, 7.893], [3.688, 8.778, 13.359], [4.81, 7.03, 9.798], [0.469, 8.68, 7.387], [9.09, 5.178, 6.142], [5.645, 7.906, 10.842], [5.279, 3.87, 8.808], [5.163, 9.345, 13.002], [10.352, 9.984, 6.612], [2.76, 1.847, 11.46], [7.903, 3.219, 14.39], [9.738, 0.863, 8.742], [0.191, 6.397, 12.222], [5.798, 6.813, 7.025], [8.711, 5.814, 10.153], [4.536, 1.378, 8.849], [9.944, 0.983, 7.142], [3.575, 8.362, 7.474], [8.02, 4.803, 14.95], [6.461, 5.6, 6.196], [1.059, 1.366, 13.474], [6.073, 9.755, 6.867], [3.741, 1.614, 13.794], [9.519, 5.755, 8.761], [6.605, 8.215, 6.715], [3.15, 3.108, 7.232], [6.627, 10.364, 8.282], [1.504, 2.949, 9.161], [10.481, 7.232, 6.87], [4.54, 1.526, 22.757], [4.865, 7.81, 19.578], [1.038, 8.247, 24.147], [1.035, 9.501, 22.564], [2.727, 8.197, 20.692], [6.286, 5.663, 23.046], [2.064, 9.675, 16.701], [1.04, 6.776, 22.759], [6.286, 4.288, 24.517], [8.034, 9.503, 22.564], [9.787, 5.664, 23.047], [4.539, 2.996, 24.148], [6.07, 3.701, 17.301], [1.151, 3.937, 20.402], [4.391, 5.081, 16.665], [5.697, 10.191, 16.465], [8.037, 6.779, 22.757], [6.31, 5.479, 20.85], [9.785, 2.859, 20.683], [1.04, 4.25, 22.567], [2.951, 2.955, 20.357], [2.676, 10.677, 20.925], [8.056, 3.973, 20.44], [9.728, 1.489, 19.167], [4.479, 3.44, 13.989], [2.789, 1.848, 24.574], [2.787, 4.289, 24.525], [9.758, 0.233, 20.925], [4.354, 9.539, 20.449], [9.782, 1.85, 24.574], [2.789, 7.1, 24.575], [6.613, 6.055, 17.049], [9.326, 7.909, 17.822], [6.281, 6.495, 19.065], [4.477, 5.198, 18.849], [6.287, 9.54, 24.522], [8.038, 1.531, 22.748], [4.537, 6.778, 22.755], [9.617, 9.872, 15.928], [9.785, 0.413, 23.048], [4.621, 3.964, 20.522], [6.286, 7.097, 24.574], [9.787, 7.099, 24.573], [4.543, 9.502, 22.562], [4.534, 4.251, 22.566], [2.787, 0.414, 23.047], [8.139, 5.385, 18.895], [8.48, 2.988, 18.455], [1.036, 1.526, 22.764], [2.864, 6.734, 19.311], [4.539, 8.247, 24.146], [4.032, 3.248, 15.912], [2.788, 9.54, 24.516], [8.037, 2.997, 24.143], [3.891, 9.031, 16.782], [1.183, 7.929, 18.801], [8.037, 4.255, 22.561], [6.292, 1.846, 24.571], [8.036, 8.248, 24.148], [9.786, 4.291, 24.518], [6.29, 0.411, 23.046], [9.818, 4.992, 16.804], [6.315, 2.944, 20.394], [9.913, 6.698, 19.278], [1.04, 9.375, 20.4], [7.5, 7.909, 19.725], [1.037, 2.999, 24.151], [1.12, 5.465, 19.098], [2.788, 5.661, 23.051], [9.782, 9.541, 24.519], [6.31, 10.236, 20.887], [2.881, 5.433, 20.945], [0.687, 5.403, 15.519], [8.094, 9.516, 20.432], [3.805, 8.524, 14.926], [5.685, 1.711, 16.955], [3.729, 7.15, 17.395], [0.279, 6.182, 13.794], [9.729, 5.413, 20.93], [0.416, 10.344, 18.659], [3.443, 7.348, 12.668], [9.087, 9.915, 10.778], [7.658, 9.94, 16.168], [9.816, 8.248, 20.612], [6.783, 6.584, 14.595], [8.18, 0.096, 18.928], [7.973, 4.324, 17.06], [3.995, 10.292, 18.565], [0.686, 7.31, 16.041], [2.58, 1.327, 18.457], [0.64, 3.757, 14.41], [8.113, 2.636, 15.911], [2.356, 5.168, 16.217], [0.301, 8.864, 17.01]]}, "run_times": ["melt and quench of 2 cells with the learned potential PET-MAD, 64 runs (166 atoms): 2,967 to 5,848 s each on 4 vCPUs (AMD EPYC, Intel Xeon).", "r²SCAN relaxation, 120 runs (166 atoms): 178 to 1,209 s each on 16 vCPUs (AMD EPYC, Intel Xeon).", "HSE06 single point, 3 runs (166 atoms): 631 to 930 s each on 16 vCPUs (AMD EPYC, Intel Xeon)."]}